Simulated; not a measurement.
{"material": "amorphous Si₁O₁.₄₅N₀.₃₆ on 3C-SiC", "family": "amorphous insulators on silicon, germanium and other cubic channels", "design": {"channel": "3C-SiC", "host": "Si", "guest": "Si", "share": 0.4, "nitrogen": 0.2}, "what": "one periodic stack of amorphous Si₁O₁.₄₅N₀.₃₆ and 3C-SiC(001), with two interfaces", "formula": "C60N16O64Si104", "method": "A stack is periodic, with two abrupt interfaces on 3C-SiC(001), and has no native oxide, interlayer, hydrogen or fixed charge. Both of the channel's faces end in Si. The insulator has just enough extra anions to take the electrons of the faces' cut bonds. The insulator was melted and quenched between the faces by the learned potential PET-MAD, with every mass set to 25 u, under restraints that keep the channel whole, its back bonds free of anions, the anions apart and the film unpolarised. Then r²SCAN relaxed it for up to about eight steps at one k-point, with the channel's inner planes held, and lined up the two sides by the potentials at their atoms. The insulator's edges are medians over 6 cells of the glass alone, which PET-MAD quenched and r²SCAN relaxed. They are from PBE0 with 1/ε∞ of exact exchange, in one snapshot of PET-MAD's zero-point and 300 K vibrations. The channel's edges are HSE06's at r²SCAN's lattice, with the valence edge raised as spin–orbit coupling raises r²SCAN's. The code is our DFT code, but for the channel's lattice and spin–orbit shift and the glass's ε∞, which are VASP's.", "check_against_measurements": {"summary": "This method failed its check, against internal photoemission from one group on 12 channels and photoemission from seven groups on silicon. Between channels, a change in the insulator's conduction edge over the channel's valence edge was 0.68 eV off (root mean square), where 0.5 was allowed and predicting no change gives 0.70. A change of insulator was 0.69 eV off for electrons, against 0.64, and 0.87 for holes, against 0.92. Without silica, both were about twice as far off as predicting no change. Against internal photoemission, the conduction edges of insulators other than silica lay 0.5 eV too low on silicon, on average, and 0.5 eV too high on germanium. Barriers for holes were 0.7 eV too high on average, and Al₂O₃'s and HfO₂'s on silicon 0.9 to 2.3 eV too high. Nine of the alloy channels weren't compared, SiGe among them. The channel's gap, which the barrier for electrons subtracts, is unchecked, as are the density, the permittivity and the bonds.", "properties": {}}, "caveats": ["The potential feels no long-range field, and it sets where the ions near the interface end up, and so the interface's dipole. Melting eight pairs again in r²SCAN moved their mean barriers by up to 0.7 eV, and the standard errors leave that out.", "A stack has a gap if r²SCAN gives it over 0.3 eV at its one k-point. The others are averaged in, and the mean is unsound if they are the majority.", "By our own rule, a cell is partly crystallised if its cations' strongest Bragg peak is over half a perfect crystal's. Glassy ones have 0.15 to 0.4 of it, and some lie between.", "The hybrid's gaps of these glasses can miss those of real films by about 2 eV either way. Silica's is 9.9 eV against a measured 8.9 (Afanas'ev and Stesmans, 2000)."], "against_photoemission": "This very pair wasn't compared. In the check's SiO₂ on 3C-SiC, the insulator's conduction edge over the channel's valence edge is within 0.1 eV of one group's measured value, and the barrier for holes is 1.09 eV above what follows from that group's gap of the insulator. Nitrogen moves the valence edge, and this design may miss by another amount.", "this_stack": {"electron_barrier_ev": 3.233, "hole_barrier_ev": 1.945, "r2scan_gap_at_one_k_point_ev": 0.018}, "mean_of_all_stacks": {"electron_barrier_ev": 3.567, "hole_barrier_ev": 1.606, "percent_with_a_gap": 80.0}, "partly_crystallised": false, "strongest_bragg_peak_of_the_cations": 0.311, "mean_atom_of_the_channel_faces": {"bonds_to_insulator_anions": 2.0, "bonds_to_insulator_cations": 0.0, "bonds_along_the_face": 0.0, "share_with_under_four_bonds": 0.0}, "largest_force_left_ev_angstrom": 0.102, "quench_ps": 13.8, "structure_from_learned_potential": {"lattice_angstrom": [[8.708, 4.354, 0.0], [-4.354, 8.708, 0.0], [0.0, 0.0, 31.245]], "sites_fractional": [["Si", 0.9791, 0.9938, 0.4187], ["Si", 0.3354, 0.1111, 0.4227], ["Si", 0.2055, 0.3993, 0.4186], ["Si", 0.5, 0.5036, 0.4187], ["Si", 0.3979, 0.8072, 0.4198], ["Si", 0.686, 0.8995, 0.4124], ["Si", 0.618, 0.2079, 0.4128], ["Si", 0.9091, 0.299, 0.4175], ["Si", 0.7998, 0.601, 0.4192], ["Si", 0.102, 0.7003, 0.4189], ["C", 0.2576, 0.2487, 0.3851], ["C", 0.3524, 0.9561, 0.3847], ["C", 0.4497, 0.655, 0.3845], ["C", 0.5553, 0.3587, 0.3821], ["C", 0.6508, 0.0532, 0.3792], ["C", 0.7459, 0.7448, 0.3819], ["C", 0.8535, 0.4515, 0.3839], ["C", 0.9538, 0.1485, 0.3829], ["C", 0.0508, 0.8501, 0.3844], ["C", 0.1514, 0.5495, 0.384], ["Si", 0.1056, 0.1984, 0.3496], ["Si", 0.2011, 0.9032, 0.3498], ["Si", 0.3005, 0.6014, 0.3491], ["Si", 0.4031, 0.3018, 0.3486], ["Si", 0.4987, 0.0013, 0.3475], ["Si", 0.5976, 0.6981, 0.348], ["Si", 0.7042, 0.4033, 0.348], ["Si", 0.8037, 0.1007, 0.3472], ["Si", 0.8994, 0.7992, 0.3486], ["Si", 0.0018, 0.5009, 0.3488], ["C", 0.15, 0.05, 0.3135], ["C", 0.45, 0.15, 0.3135], ["C", 0.35, 0.45, 0.3135], ["C", 0.65, 0.55, 0.3135], ["C", 0.55, 0.85, 0.3135], ["C", 0.85, 0.95, 0.3135], ["C", 0.75, 0.25, 0.3135], ["C", 0.05, 0.35, 0.3135], ["C", 0.95, 0.65, 0.3135], ["C", 0.25, 0.75, 0.3135], ["Si", 0.0, 0.0, 0.2787], ["Si", 0.3, 0.1, 0.2787], ["Si", 0.2, 0.4, 0.2787], ["Si", 0.5, 0.5, 0.2787], ["Si", 0.4, 0.8, 0.2787], ["Si", 0.7, 0.9, 0.2787], ["Si", 0.6, 0.2, 0.2787], ["Si", 0.9, 0.3, 0.2787], ["Si", 0.8, 0.6, 0.2787], ["Si", 0.1, 0.7, 0.2787], ["C", 0.25, 0.25, 0.2439], ["C", 0.35, 0.95, 0.2439], ["C", 0.45, 0.65, 0.2439], ["C", 0.55, 0.35, 0.2439], ["C", 0.65, 0.05, 0.2439], ["C", 0.75, 0.75, 0.2439], ["C", 0.85, 0.45, 0.2439], ["C", 0.95, 0.15, 0.2439], ["C", 0.05, 0.85, 0.2439], ["C", 0.15, 0.55, 0.2439], ["Si", 0.1, 0.2, 0.209], ["Si", 0.2, 0.9, 0.209], ["Si", 0.3, 0.6, 0.209], ["Si", 0.4, 0.3, 0.209], ["Si", 0.5, 1.0, 0.209], ["Si", 0.6, 0.7, 0.209], ["Si", 0.7, 0.4, 0.209], ["Si", 0.8, 0.1, 0.209], ["Si", 0.9, 0.8, 0.209], ["Si", 1.0, 0.5, 0.209], ["C", 0.15, 0.05, 0.1742], ["C", 0.45, 0.15, 0.1742], ["C", 0.35, 0.45, 0.1742], ["C", 0.65, 0.55, 0.1742], ["C", 0.55, 0.85, 0.1742], ["C", 0.85, 0.95, 0.1742], ["C", 0.75, 0.25, 0.1742], ["C", 0.05, 0.35, 0.1742], ["C", 0.95, 0.65, 0.1742], ["C", 0.25, 0.75, 0.1742], ["Si", 0.0, 0.0, 0.1394], ["Si", 0.3, 0.1, 0.1394], ["Si", 0.2, 0.4, 0.1394], ["Si", 0.5, 0.5, 0.1394], ["Si", 0.4, 0.8, 0.1394], ["Si", 0.7, 0.9, 0.1394], ["Si", 0.6, 0.2, 0.1394], ["Si", 0.9, 0.3, 0.1394], ["Si", 0.8, 0.6, 0.1394], ["Si", 0.1, 0.7, 0.1394], ["C", 0.25, 0.25, 0.1045], ["C", 0.35, 0.95, 0.1045], ["C", 0.45, 0.65, 0.1045], ["C", 0.55, 0.35, 0.1045], ["C", 0.65, 0.05, 0.1045], ["C", 0.75, 0.75, 0.1045], ["C", 0.85, 0.45, 0.1045], ["C", 0.95, 0.15, 0.1045], ["C", 0.05, 0.85, 0.1045], ["C", 0.15, 0.55, 0.1045], ["Si", 0.1044, 0.2, 0.0692], ["Si", 0.2008, 0.9008, 0.0693], ["Si", 0.2967, 0.5995, 0.0687], ["Si", 0.3945, 0.2998, 0.0683], ["Si", 0.5, 0.999, 0.0695], ["Si", 0.6023, 0.7003, 0.069], ["Si", 0.6984, 0.3993, 0.0713], ["Si", 0.7983, 0.0984, 0.0705], ["Si", 0.8943, 0.7997, 0.0687], ["Si", 0.9988, 0.5017, 0.0703], ["C", 0.1552, 0.0509, 0.0319], ["C", 0.4476, 0.1493, 0.0342], ["C", 0.34, 0.448, 0.031], ["C", 0.6461, 0.5452, 0.0355], ["C", 0.5521, 0.8488, 0.0329], ["C", 0.8437, 0.9491, 0.0335], ["C", 0.7474, 0.2497, 0.0377], ["C", 0.0499, 0.3512, 0.037], ["C", 0.9416, 0.6512, 0.0327], ["C", 0.2455, 0.7509, 0.0343], ["Si", 0.9968, 0.0003, 0.0014], ["Si", 0.3175, 0.076, 0.9957], ["Si", 0.1726, 0.4229, 0.9962], ["Si", 0.4955, 0.5, 0.9994], ["Si", 0.401, 0.7874, 0.9999], ["Si", 0.687, 0.9282, 0.9958], ["Si", 0.5967, 0.2144, 0.0026], ["Si", 0.9033, 0.2845, 0.0054], ["Si", 0.8013, 0.5612, 0.0007], ["Si", 0.0899, 0.7153, 0.9986], ["O", 0.8035, 0.5736, 0.5177], ["O", 0.2966, 0.2252, 0.7835], ["O", 0.2734, 0.0749, 0.4676], ["N", 0.4434, 0.2675, 0.565], ["O", 0.4304, 0.4543, 0.7654], ["Si", 0.5561, 0.1296, 0.5665], ["O", 0.8694, 0.9575, 0.9005], ["O", 0.0528, 0.4839, 0.5189], ["O", 0.735, 0.6101, 0.9563], ["O", 0.3058, 0.4902, 0.9127], ["O", 0.7176, 0.1689, 0.5594], ["O", 0.1237, 0.8419, 0.597], ["O", 0.2733, 0.1123, 0.6755], ["O", 0.1335, 0.0555, 0.816], ["O", 0.7591, 0.25, 0.4384], ["O", 0.4926, 0.7177, 0.8104], ["Si", 0.4591, 0.8392, 0.8466], ["Si", 0.2097, 0.452, 0.8707], ["Si", 0.7416, 0.8539, 0.9002], ["O", 0.6539, 0.8222, 0.638], ["O", 0.1334, 0.5734, 0.9749], ["O", 0.0963, 0.7609, 0.7198], ["N", 0.0391, 0.8604, 0.9672], ["Si", 0.0645, 0.9078, 0.8236], ["O", 0.3973, 0.8429, 0.6032], ["Si", 0.4727, 0.6178, 0.7692], ["O", 0.5461, 0.4878, 0.5269], ["O", 0.553, 0.3564, 0.9758], ["Si", 0.0311, 0.9229, 0.9141], ["O", 0.4707, 0.9365, 0.6828], ["Si", 0.9059, 0.1242, 0.6846], ["O", 0.4852, 0.1679, 0.4405], ["O", 0.8533, 0.8283, 0.5868], ["N", 0.0663, 0.5592, 0.8685], ["O", 0.239, 0.9245, 0.5289], ["N", 0.646, 0.5592, 0.4488], ["O", 0.3236, 0.1671, 0.9517], ["Si", 0.6461, 0.5976, 0.504], ["O", 0.642, 0.0792, 0.9756], ["O", 0.8378, 0.5428, 0.8091], ["O", 0.8733, 0.999, 0.6515], ["O", 0.7105, 0.0711, 0.7633], ["N", 0.9531, 0.6457, 0.4483], ["Si", 0.23, 0.7982, 0.7508], ["Si", 0.7667, 0.5138, 0.7617], ["N", 0.4041, 0.9886, 0.8292], ["O", 0.5533, 0.0603, 0.6135], ["O", 0.954, 0.0622, 0.7308], ["O", 0.1025, 0.0736, 0.9161], ["Si", 0.1928, 0.2554, 0.6677], ["O", 0.8888, 0.5659, 0.7296], ["O", 0.0154, 0.7472, 0.5259], ["Si", 0.713, 0.5614, 0.9084], ["Si", 0.1484, 0.0516, 0.5063], ["Si", 0.9009, 0.554, 0.8565], ["O", 0.3582, 0.9266, 0.9744], ["O", 0.1989, 0.2863, 0.8765], ["Si", 0.8472, 0.975, 0.7607], ["O", 0.7005, 0.8483, 0.9507], ["O", 0.8097, 0.4472, 0.8865], ["O", 0.7581, 0.2004, 0.6912], ["Si", 0.0499, 0.324, 0.5038], ["N", 0.1722, 0.2266, 0.5285], ["N", 0.4881, 0.196, 0.7257], ["N", 0.9905, 0.0216, 0.542], ["N", 0.1622, 0.7771, 0.801], ["O", 0.6044, 0.7527, 0.5189], ["O", 0.5072, 0.0111, 0.5315], ["O", 0.3554, 0.6925, 0.7397], ["O", 0.8615, 0.4194, 0.9787], ["Si", 0.1925, 0.6961, 0.8504], ["O", 0.1305, 0.3256, 0.9559], ["Si", 0.3666, 0.3158, 0.7457], ["O", 0.2192, 0.3155, 0.6186], ["O", 0.6323, 0.6066, 0.7523], ["Si", 0.8183, 0.8476, 0.6369], ["Si", 0.9344, 0.7194, 0.7137], ["O", 0.3528, 0.4518, 0.4421], ["Si", 0.8409, 0.1037, 0.529], ["N", 0.4439, 0.6448, 0.9685], ["Si", 0.5007, 0.4358, 0.5757], ["Si", 0.264, 0.915, 0.5808], ["Si", 0.5981, 0.9101, 0.5013], ["Si", 0.4095, 0.6208, 0.9136], ["O", 0.2772, 0.5408, 0.8322], ["O", 0.9005, 0.249, 0.5086], ["N", 0.5471, 0.8726, 0.4475], ["Si", 0.2911, 0.0609, 0.7971], ["O", 0.6076, 0.8679, 0.8721], ["O", 0.271, 0.0744, 0.5934], ["N", 0.3475, 0.7458, 0.8811], ["O", 0.9066, 0.9317, 0.8071], ["O", 0.5568, 0.5603, 0.8952], ["O", 0.8003, 0.6923, 0.883], ["Si", 0.3858, 0.0509, 0.7091], ["Si", 0.9964, 0.8624, 0.5631], ["O", 0.027, 0.227, 0.6693], ["O", 0.0416, 0.0298, 0.4641], ["Si", 0.6647, 0.2078, 0.735], ["O", 0.7192, 0.3526, 0.7574], ["N", 0.0817, 0.8311, 0.8723], ["Si", 0.9578, 0.6129, 0.5038], ["N", 0.0596, 0.3402, 0.4473], ["O", 0.7449, 0.9903, 0.5024], ["O", 0.8313, 0.9364, 0.433], ["O", 0.2499, 0.7524, 0.4422], ["O", 0.9388, 0.1432, 0.9791], ["Si", 0.2698, 0.2294, 0.5756], ["O", 0.898, 0.7296, 0.6632], ["Si", 0.1902, 0.2107, 0.9229], ["O", 0.2548, 0.3514, 0.7066], ["O", 0.8293, 0.8289, 0.7364], ["N", 0.2928, 0.9677, 0.7481], ["Si", 0.5162, 0.9129, 0.6338]]}, "structure_after_r2scan": {"lattice_angstrom": [[8.708, 4.354, 0.0], [-4.354, 8.708, 0.0], [0.0, 0.0, 31.245]], "sites_fractional": [["Si", 0.9807, 0.9906, 0.4186], ["Si", 0.336, 0.1102, 0.4224], ["Si", 0.2072, 0.3984, 0.4184], ["Si", 0.5007, 0.5024, 0.4183], ["Si", 0.3989, 0.8055, 0.4197], ["Si", 0.6884, 0.8997, 0.4125], ["Si", 0.618, 0.2073, 0.413], ["Si", 0.9089, 0.2974, 0.4174], ["Si", 0.8021, 0.6, 0.4188], ["Si", 0.1034, 0.6995, 0.4188], ["C", 0.2584, 0.2477, 0.3852], ["C", 0.3531, 0.955, 0.3851], ["C", 0.4507, 0.654, 0.3846], ["C", 0.5559, 0.3577, 0.3822], ["C", 0.6511, 0.0528, 0.3795], ["C", 0.7475, 0.745, 0.3822], ["C", 0.8543, 0.4505, 0.384], ["C", 0.9549, 0.1468, 0.3835], ["C", 0.0504, 0.8484, 0.3843], ["C", 0.1523, 0.5488, 0.3842], ["Si", 0.1055, 0.1981, 0.3496], ["Si", 0.2013, 0.9024, 0.3498], ["Si", 0.301, 0.6011, 0.3491], ["Si", 0.4035, 0.3014, 0.3486], ["Si", 0.4992, 0.0014, 0.3476], ["Si", 0.5987, 0.6981, 0.3481], ["Si", 0.7045, 0.403, 0.348], ["Si", 0.8039, 0.1001, 0.3474], ["Si", 0.8998, 0.7991, 0.3485], ["Si", 0.0025, 0.5007, 0.3488], ["C", 0.15, 0.05, 0.3135], ["C", 0.45, 0.15, 0.3135], ["C", 0.35, 0.45, 0.3135], ["C", 0.65, 0.55, 0.3135], ["C", 0.55, 0.85, 0.3135], ["C", 0.85, 0.95, 0.3135], ["C", 0.75, 0.25, 0.3135], ["C", 0.05, 0.35, 0.3135], ["C", 0.95, 0.65, 0.3135], ["C", 0.25, 0.75, 0.3135], ["Si", 0.0, 0.0, 0.2787], ["Si", 0.3, 0.1, 0.2787], ["Si", 0.2, 0.4, 0.2787], ["Si", 0.5, 0.5, 0.2787], ["Si", 0.4, 0.8, 0.2787], ["Si", 0.7, 0.9, 0.2787], ["Si", 0.6, 0.2, 0.2787], ["Si", 0.9, 0.3, 0.2787], ["Si", 0.8, 0.6, 0.2787], ["Si", 0.1, 0.7, 0.2787], ["C", 0.25, 0.25, 0.2439], ["C", 0.35, 0.95, 0.2439], ["C", 0.45, 0.65, 0.2439], ["C", 0.55, 0.35, 0.2439], ["C", 0.65, 0.05, 0.2439], ["C", 0.75, 0.75, 0.2439], ["C", 0.85, 0.45, 0.2439], ["C", 0.95, 0.15, 0.2439], ["C", 0.05, 0.85, 0.2439], ["C", 0.15, 0.55, 0.2439], ["Si", 0.1, 0.2, 0.209], ["Si", 0.2, 0.9, 0.209], ["Si", 0.3, 0.6, 0.209], ["Si", 0.4, 0.3, 0.209], ["Si", 0.5, 1.0, 0.209], ["Si", 0.6, 0.7, 0.209], ["Si", 0.7, 0.4, 0.209], ["Si", 0.8, 0.1, 0.209], ["Si", 0.9, 0.8, 0.209], ["Si", 1.0, 0.5, 0.209], ["C", 0.15, 0.05, 0.1742], ["C", 0.45, 0.15, 0.1742], ["C", 0.35, 0.45, 0.1742], ["C", 0.65, 0.55, 0.1742], ["C", 0.55, 0.85, 0.1742], ["C", 0.85, 0.95, 0.1742], ["C", 0.75, 0.25, 0.1742], ["C", 0.05, 0.35, 0.1742], ["C", 0.95, 0.65, 0.1742], ["C", 0.25, 0.75, 0.1742], ["Si", 0.0, 0.0, 0.1394], ["Si", 0.3, 0.1, 0.1394], ["Si", 0.2, 0.4, 0.1394], ["Si", 0.5, 0.5, 0.1394], ["Si", 0.4, 0.8, 0.1394], ["Si", 0.7, 0.9, 0.1394], ["Si", 0.6, 0.2, 0.1394], ["Si", 0.9, 0.3, 0.1394], ["Si", 0.8, 0.6, 0.1394], ["Si", 0.1, 0.7, 0.1394], ["C", 0.25, 0.25, 0.1045], ["C", 0.35, 0.95, 0.1045], ["C", 0.45, 0.65, 0.1045], ["C", 0.55, 0.35, 0.1045], ["C", 0.65, 0.05, 0.1045], ["C", 0.75, 0.75, 0.1045], ["C", 0.85, 0.45, 0.1045], ["C", 0.95, 0.15, 0.1045], ["C", 0.05, 0.85, 0.1045], ["C", 0.15, 0.55, 0.1045], ["Si", 0.1043, 0.2001, 0.0694], ["Si", 0.2012, 0.901, 0.0694], ["Si", 0.2967, 0.5995, 0.0689], ["Si", 0.3949, 0.2999, 0.0686], ["Si", 0.5004, 0.9991, 0.0696], ["Si", 0.6026, 0.7002, 0.0693], ["Si", 0.6987, 0.3992, 0.0714], ["Si", 0.7984, 0.0986, 0.0705], ["Si", 0.8948, 0.8, 0.069], ["Si", 0.999, 0.5013, 0.0703], ["C", 0.1557, 0.0513, 0.0323], ["C", 0.4478, 0.1494, 0.0347], ["C", 0.3402, 0.4478, 0.0313], ["C", 0.6468, 0.5458, 0.0359], ["C", 0.553, 0.8487, 0.0332], ["C", 0.8445, 0.9494, 0.0338], ["C", 0.7475, 0.2497, 0.0378], ["C", 0.0504, 0.3508, 0.0372], ["C", 0.9421, 0.6518, 0.0331], ["C", 0.2463, 0.751, 0.0347], ["Si", 0.9975, 0.0012, 0.0019], ["Si", 0.3179, 0.0765, 0.9967], ["Si", 0.1735, 0.4225, 0.9969], ["Si", 0.4966, 0.4991, 0.0003], ["Si", 0.4017, 0.7887, 0.0007], ["Si", 0.6887, 0.9276, 0.9968], ["Si", 0.5969, 0.2132, 0.0032], ["Si", 0.903, 0.2856, 0.0058], ["Si", 0.8018, 0.563, 0.0016], ["Si", 0.0911, 0.7144, 0.9994], ["O", 0.8072, 0.5731, 0.5188], ["O", 0.3125, 0.2227, 0.7838], ["O", 0.2758, 0.0773, 0.4683], ["N", 0.4483, 0.2563, 0.5647], ["O", 0.441, 0.4515, 0.7654], ["Si", 0.5641, 0.118, 0.5662], ["O", 0.877, 0.9545, 0.9], ["O", 0.0525, 0.4751, 0.5198], ["O", 0.736, 0.6107, 0.9567], ["O", 0.31, 0.4923, 0.9135], ["O", 0.7235, 0.1626, 0.5592], ["O", 0.1324, 0.8335, 0.5977], ["O", 0.2833, 0.1068, 0.677], ["O", 0.1514, 0.0537, 0.8189], ["O", 0.7588, 0.2501, 0.4389], ["O", 0.5082, 0.7095, 0.8105], ["Si", 0.4735, 0.829, 0.8461], ["Si", 0.2154, 0.4516, 0.8717], ["Si", 0.7494, 0.852, 0.9013], ["O", 0.6633, 0.8153, 0.6388], ["O", 0.1348, 0.573, 0.9756], ["O", 0.1087, 0.7575, 0.7199], ["N", 0.0417, 0.8603, 0.968], ["Si", 0.0765, 0.9069, 0.8249], ["O", 0.4051, 0.836, 0.6042], ["Si", 0.4871, 0.6134, 0.7682], ["O", 0.5562, 0.4778, 0.5267], ["O", 0.5532, 0.3554, 0.9767], ["Si", 0.0376, 0.9215, 0.9152], ["O", 0.4818, 0.9306, 0.6834], ["Si", 0.9179, 0.1176, 0.6843], ["O", 0.4858, 0.1662, 0.4409], ["O", 0.8634, 0.8173, 0.5878], ["N", 0.0721, 0.5586, 0.8688], ["O", 0.2468, 0.9184, 0.5293], ["N", 0.6478, 0.5576, 0.4489], ["O", 0.3253, 0.167, 0.9524], ["Si", 0.6513, 0.5929, 0.503], ["O", 0.642, 0.0777, 0.9765], ["O", 0.8417, 0.5416, 0.8103], ["O", 0.8827, 0.9912, 0.6521], ["O", 0.7231, 0.0675, 0.7631], ["N", 0.9552, 0.6436, 0.4489], ["Si", 0.2403, 0.7934, 0.7512], ["Si", 0.7793, 0.5096, 0.7621], ["N", 0.4214, 0.9786, 0.8252], ["O", 0.5616, 0.0536, 0.6139], ["O", 0.9673, 0.0575, 0.7308], ["O", 0.1058, 0.074, 0.9162], ["Si", 0.2041, 0.2499, 0.6679], ["O", 0.905, 0.5609, 0.7314], ["O", 0.0264, 0.7363, 0.5268], ["Si", 0.7182, 0.5587, 0.9093], ["Si", 0.1545, 0.0424, 0.5055], ["Si", 0.9061, 0.5525, 0.8575], ["O", 0.3581, 0.9272, 0.9751], ["O", 0.2069, 0.2859, 0.877], ["Si", 0.8607, 0.9723, 0.7611], ["O", 0.7071, 0.8491, 0.9513], ["O", 0.8161, 0.4454, 0.8876], ["O", 0.7722, 0.1973, 0.6914], ["Si", 0.0525, 0.3173, 0.5031], ["N", 0.1728, 0.2179, 0.5301], ["N", 0.5019, 0.1926, 0.7256], ["N", 0.9973, 0.012, 0.5428], ["N", 0.1732, 0.7774, 0.8016], ["O", 0.6004, 0.7429, 0.5201], ["O", 0.5121, 0.0015, 0.5321], ["O", 0.3691, 0.6921, 0.7403], ["O", 0.862, 0.4213, 0.9795], ["Si", 0.1997, 0.6931, 0.8503], ["O", 0.1334, 0.3271, 0.9557], ["Si", 0.3802, 0.3126, 0.7451], ["O", 0.2328, 0.3088, 0.6191], ["O", 0.6453, 0.6021, 0.751], ["Si", 0.8279, 0.8395, 0.6374], ["Si", 0.9465, 0.7147, 0.7147], ["O", 0.3541, 0.4511, 0.4423], ["Si", 0.8465, 0.093, 0.529], ["N", 0.4464, 0.646, 0.9694], ["Si", 0.5081, 0.4201, 0.5727], ["Si", 0.2717, 0.9069, 0.581], ["Si", 0.6011, 0.8993, 0.5012], ["Si", 0.4165, 0.6199, 0.9151], ["O", 0.2853, 0.5401, 0.8334], ["O", 0.9065, 0.2359, 0.5081], ["N", 0.5503, 0.8686, 0.4481], ["Si", 0.3018, 0.0602, 0.7967], ["O", 0.6164, 0.8661, 0.8725], ["O", 0.2766, 0.0659, 0.595], ["N", 0.358, 0.7449, 0.8804], ["O", 0.9212, 0.9368, 0.808], ["O", 0.562, 0.5579, 0.8958], ["O", 0.8071, 0.6901, 0.8839], ["Si", 0.4006, 0.0479, 0.7089], ["Si", 0.0053, 0.8509, 0.5634], ["O", 0.0391, 0.2204, 0.669], ["O", 0.0479, 0.0128, 0.4647], ["Si", 0.6788, 0.2046, 0.7349], ["O", 0.7317, 0.3485, 0.7579], ["N", 0.0936, 0.8299, 0.8735], ["Si", 0.962, 0.6066, 0.5033], ["N", 0.0615, 0.3374, 0.4476], ["O", 0.7515, 0.973, 0.5058], ["O", 0.831, 0.9406, 0.4344], ["O", 0.2509, 0.7516, 0.4424], ["O", 0.9408, 0.1445, 0.9797], ["Si", 0.2733, 0.219, 0.576], ["O", 0.9061, 0.7229, 0.6648], ["Si", 0.1933, 0.2111, 0.9236], ["O", 0.2668, 0.3466, 0.7067], ["O", 0.8438, 0.823, 0.7388], ["N", 0.3062, 0.9646, 0.749], ["Si", 0.5254, 0.9053, 0.634]]}, "definitions": "The barrier for holes is the channel's valence edge less the insulator's, and that for electrons is the insulator's conduction edge less the channel's. By our own rule, the glass's valence edge passes over one filled level for every 20 anions, which in oxides usually puts it 0.2 to 0.7 eV under the highest, and with nitrogen can put it further. Its conduction edge passes over up to as many empty levels that are spread over fewer than ten atoms.", "run_times": ["r²SCAN and HSE06 on the channel's crystal in our DFT code (8 atoms): 9 s on 16 vCPUs (AMD EPYC).", "melt, quench and vibrations of the glass with PET-MAD, 6 runs (121 atoms): 1,526 to 1,768 s each on 4 vCPUs (Intel Xeon).", "r²SCAN relaxation of the glass in our DFT code, 6 runs (121 atoms): 119 to 493 s each on 16 vCPUs (AMD EPYC, Intel Xeon).", "levels of the glass in our DFT code, once with HSE06 and twice with dielectric-dependent PBE0, 6 runs (121 atoms): 172 to 542 s each on 16 vCPUs (AMD EPYC, Intel Xeon).", "melt and quench of the insulator on the channel with PET-MAD, 10 runs (244 atoms): 633 to 1,886 s each on 16 vCPUs (AMD EPYC, Intel Xeon).", "r²SCAN relaxation of the stack in our DFT code, 10 runs (244 atoms): 61 to 197 s each on 16 vCPUs (AMD EPYC, Intel Xeon)."]}